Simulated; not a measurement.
{"formula": "LaAgMgFeO6", "space_group": "Pc", "property": "magnetic ground state among collinear orders", "method": {"name": "r²SCAN+U (U = 2.5 eV on Fe)", "program": "dft", "known_error": "On oxides and halides with a U in our tests, it told rightly whether a magnet has a net moment or is an antiferromagnet in 158 of 184, missed measured ordered moments by 0.3 μB on average, and gave an order to 10 of 11 that really have none. Its competing phases and elements may have used any of our builds. Put on one zero, their energies agreed within 0.13 meV per atom in nine of ten, but about one magnetic run in fifty ended in another state."}, "notes": ["The moments are spins alone, and a site's is that within a sphere whose radius is about 0.4 of its atom's shortest bond.", "A label such as O2 counts that element's sites, in the structure's order.", "In our tests on oxides, the gap in r²SCAN with a U missed measured ones by 0.5 eV on average, and was about as often too wide as too narrow."], "caution": "Some of these results are doubtful; see the notes after them.", "values": {"magnetic_order": "antiferromagnetic", "kind_of_order_is_decided_in_this_method": true, "net_moment_μB_per_formula_unit": 0.0, "site_moments_μB": {"Fe": [3.25, -3.25], "O2": [0.04, -0.04], "O3": [0.06, -0.06], "O5": [0.03, -0.03]}, "list_of_orders": [{"order": "the ground state's order (spins opposed in all of the Fe–Fe pairs at 5.18 Å, none at 5.46 Å and all at 5.57 Å)", "energy_meV_per_magnetic_atom": -12.8}, {"order": "spins opposed in all of the Fe–Fe pairs at 5.18 Å, none at 5.46 Å and half at 5.57 Å", "energy_meV_per_magnetic_atom": -11.4}, {"order": "spins opposed in all of the Fe–Fe pairs at 5.18 Å, none at 5.46 Å and none at 5.57 Å", "energy_meV_per_magnetic_atom": -9.4}, {"order": "spins opposed in all of the Fe–Fe pairs at 5.18 Å, all at 5.46 Å and all at 5.57 Å", "energy_meV_per_magnetic_atom": -9.3}, {"order": "parallel spins", "energy_meV_per_magnetic_atom": 0}]}, "structure": {"cell": {"a": 5.18, "b": 5.461, "c": 9.86, "beta": 120.49}, "sites": [["Ag", "2a", 0, 0.2448, 0], ["La", "2a", 0.2398, 0.1907, 0.7511], ["Mg", "2a", 0.8108, 0.3163, 0.2603], ["Fe", "2a", 0.5161, 0.2637, 0.5011], ["O", "2a", 0.1446, 0.0615, 0.439], ["O", "2a", 0.1967, 0.476, 0.9176], ["O", "2a", 0.4775, 0.2251, 0.3087], ["O", "2a", 0.6146, 0.3138, 0.7036], ["O", "2a", 0.7799, 0.0481, 0.0858], ["O", "2a", 0.8571, 0.4831, 0.5758]], "relaxed_in": "r²SCAN+U (U = 2.5 eV on Fe)", "starting_structure": "a calculated one from the Materials Project"}, "ground_state": {"method": "r²SCAN+U", "program": "dft", "energy_above_hull_meV_per_atom": 138}, "notes_on_the_results": {"notes": ["By their coarse meshes of k-points, the list's energies can be several meV off.", "Spins are opposed in all of the Fe–Fe pairs at 5.18 Å and in none at 5.46 Å. The spins form alternating (1 0 −2) layers, 4.4 Å apart.", "This is the lowest state found from 13 collinear starts. The list's distances and energies, per Fe, are from rougher runs with fewer k-points, on the structure relaxed from parallel spins. With the two compared states relaxed and with the full k-points, this state lies 13.3 meV per Fe below parallel spins. The list leaves out further states, from −8.6 up.", "The electrons with a U may settle in several states, and this is the lowest that a search found in this cell."]}}